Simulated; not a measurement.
{"series": "AlN with 8 X on cation sites, in a cell of 48 formula units, as a film at +3% strain", "what_changes": "the element X", "about": "These values are gathered from the members' own records, and the series may have further members that aren't given here. A pair of members is compared in the methods that have both. The methods disagree on it if two put it in opposite orders, each by more than any stated margin, and it's otherwise too close to tell if one is within that margin. Signs are counted likewise. A percentage is null where the mean size is within the margin. Agreement between methods doesn't show that they're right.", "quantities": [{"quantity": "the wurtzite phase's gap, in eV", "methods_and_checks": ["DFT, from structures that the learned potential PET-MAD proposed. Each semilocal functional has its own relaxations, and any other method is a single point on those of r²SCAN+rVV10. A film is a bulk cell, strained from its own composition's stress-free wurtzite phase. The gap counts a defect's level. The nearest checks against measurements follow. The HSE06 gap, against AlScN, AlBN, AlYN and ZnMgO films: 12% off on 13 values (mark 10%); the changes are 39% off; 7 of 8 go the right way. This missed our marks."], "members": [{"member": "Sc", "r²SCAN+rVV10": 3.64, "r²SCAN": 3.68, "PBEsol": 3.12, "LDA": 3.08, "HSE06": 4.56}, {"member": "B", "r²SCAN+rVV10": 3.83, "r²SCAN": 3.81, "PBEsol": 3.22, "LDA": 3.75, "HSE06": 4.57}, {"member": "Y", "r²SCAN+rVV10": 3.56, "r²SCAN": 3.58, "PBEsol": 2.92, "LDA": 3.11, "HSE06": 4.27}, {"member": "Gd", "r²SCAN+rVV10": 3.47, "r²SCAN": 3.49, "PBEsol": 2.86, "LDA": 3.02, "HSE06": 4.19}, {"member": "La", "r²SCAN+rVV10": 2.72, "r²SCAN": 2.75, "PBEsol": 2.19, "LDA": 2.3, "HSE06": 3.51}, {"member": "Lu", "r²SCAN+rVV10": 3.63, "r²SCAN": 3.66, "PBEsol": 2.98, "LDA": 3.21, "HSE06": 4.37}, {"member": "In", "r²SCAN+rVV10": 2.99, "r²SCAN": 3.0, "PBEsol": 2.43, "LDA": 2.63, "HSE06": 3.76}], "agreement": {"margin": 0.03, "all methods": {"on_each_member's_sign": {"agree": 7, "disagree": 0}, "on_each_pair's_order": {"agree": 18, "disagree": 1, "too_close_to_tell": 2}}, "r²SCAN against r²SCAN+rVV10": {"on_each_member's_sign": {"agree": 7, "disagree": 0}, "on_each_pair's_order": {"agree": 20, "disagree": 0, "too_close_to_tell": 1}, "mean_difference": 0.0186, "mean_absolute_difference_as_percent_of_the_mean_size": 0.7, "mean_absolute_difference_in_changes_between_members_as_percent_of_their_mean_size": 4.8}, "PBEsol against r²SCAN+rVV10": {"on_each_member's_sign": {"agree": 7, "disagree": 0}, "on_each_pair's_order": {"agree": 20, "disagree": 0, "too_close_to_tell": 1}, "mean_difference": -0.589, "mean_absolute_difference_as_percent_of_the_mean_size": 17.3, "mean_absolute_difference_in_changes_between_members_as_percent_of_their_mean_size": 13.8}, "LDA against r²SCAN+rVV10": {"on_each_member's_sign": {"agree": 7, "disagree": 0}, "on_each_pair's_order": {"agree": 19, "disagree": 0, "too_close_to_tell": 2}, "mean_difference": -0.391, "mean_absolute_difference_as_percent_of_the_mean_size": 11.5, "mean_absolute_difference_in_changes_between_members_as_percent_of_their_mean_size": 34.4}, "HSE06 against r²SCAN+rVV10": {"on_each_member's_sign": {"agree": 7, "disagree": 0}, "on_each_pair's_order": {"agree": 19, "disagree": 0, "too_close_to_tell": 2}, "mean_difference": 0.77, "mean_absolute_difference_as_percent_of_the_mean_size": 22.6, "mean_absolute_difference_in_changes_between_members_as_percent_of_their_mean_size": 16.7}}}, {"quantity": "the barrier to uniform reversal by the layered hexagonal structure, in meV per formula unit", "methods_and_checks": ["DFT, from structures that the learned potential PET-MAD proposed. Each semilocal functional has its own relaxations, and any other method is a single point on those of r²SCAN+rVV10. A film is a bulk cell, strained from its own composition's stress-free wurtzite phase. A barrier is its top over the starting state, so it leaves out the larger climb from any lower structure on the way. Barriers have no measured values. The nearest checks against measurements follow, for r²SCAN+rVV10. The steepest slope of a uniform reversal's energy against its polarisation, in stress-free cells, against alloy films' coercive fields: 4.0 times as large on 9 values (mark 50%). This missed our marks. In clamped AlScN it's 6 times. Films switch by nuclei and moving walls. That slope's relative changes, against those of coercive fields: the changes are 39% off; 12 of 14 go the right way. This met our marks."], "members": [{"member": "Sc", "r²SCAN+rVV10": 134.7, "r²SCAN": 143.9, "PBEsol": 101.2, "LDA": 95.0, "HSE06": 134.3}, {"member": "B", "r²SCAN+rVV10": 257.5, "r²SCAN": 259.7, "PBEsol": 240.5, "LDA": 246.7, "HSE06": 258.0}, {"member": "Y", "r²SCAN+rVV10": 222.3, "r²SCAN": 229.2, "PBEsol": 181.8, "LDA": 183.6, "HSE06": 216.9}, {"member": "Gd", "r²SCAN+rVV10": 256.8, "r²SCAN": 262.3, "PBEsol": 214.8, "LDA": 218.9, "HSE06": 255.7}, {"member": "La", "r²SCAN+rVV10": 300.8, "r²SCAN": 300.5, "PBEsol": 264.3, "LDA": 273.5, "HSE06": 294.8}, {"member": "Lu", "r²SCAN+rVV10": 192.1, "r²SCAN": 200.6, "PBEsol": 156.6, "LDA": 154.5, "HSE06": 201.7}, {"member": "In", "r²SCAN+rVV10": 302.4, "r²SCAN": 309.0, "PBEsol": 273.3, "LDA": 279.3, "HSE06": 301.4}], "agreement": {"margin": 2.0, "all methods": {"on_each_member's_sign": {"agree": 7, "disagree": 0}, "on_each_pair's_order": {"agree": 19, "disagree": 1, "too_close_to_tell": 1}}, "r²SCAN against r²SCAN+rVV10": {"on_each_member's_sign": {"agree": 7, "disagree": 0}, "on_each_pair's_order": {"agree": 19, "disagree": 0, "too_close_to_tell": 2}, "mean_difference": 5.51, "mean_absolute_difference_as_percent_of_the_mean_size": 2.4, "mean_absolute_difference_in_changes_between_members_as_percent_of_their_mean_size": 5.6}, "PBEsol against r²SCAN+rVV10": {"on_each_member's_sign": {"agree": 7, "disagree": 0}, "on_each_pair's_order": {"agree": 19, "disagree": 0, "too_close_to_tell": 2}, "mean_difference": -33.4, "mean_absolute_difference_as_percent_of_the_mean_size": 14.0, "mean_absolute_difference_in_changes_between_members_as_percent_of_their_mean_size": 13.3}, "LDA against r²SCAN+rVV10": {"on_each_member's_sign": {"agree": 7, "disagree": 0}, "on_each_pair's_order": {"agree": 19, "disagree": 0, "too_close_to_tell": 2}, "mean_difference": -30.7, "mean_absolute_difference_as_percent_of_the_mean_size": 12.9, "mean_absolute_difference_in_changes_between_members_as_percent_of_their_mean_size": 17.0}, "HSE06 against r²SCAN+rVV10": {"on_each_member's_sign": {"agree": 7, "disagree": 0}, "on_each_pair's_order": {"agree": 19, "disagree": 0, "too_close_to_tell": 2}, "mean_difference": -0.543, "mean_absolute_difference_as_percent_of_the_mean_size": 1.4, "mean_absolute_difference_in_changes_between_members_as_percent_of_their_mean_size": 7.8}}}, {"quantity": "the barrier on the lowest free path found, in meV per formula unit", "methods_and_checks": ["DFT, from structures that the learned potential PET-MAD proposed. Each semilocal functional has its own relaxations, and any other method is a single point on those of r²SCAN+rVV10. A film is a bulk cell, strained from its own composition's stress-free wurtzite phase. A barrier is its top over the starting state, so it leaves out the larger climb from any lower structure on the way. On a free path the rows of atoms needn't reverse in step, so its barrier depends on the cell's size. The main method is r²SCAN+rVV10. The other methods have only the saddle that is highest in the main one. Barriers have no measured values. The nearest checks against measurements follow, for r²SCAN+rVV10. The steepest slope of a uniform reversal's energy against its polarisation, in stress-free cells, against alloy films' coercive fields: 4.0 times as large on 9 values (mark 50%). This missed our marks. In clamped AlScN it's 6 times. Films switch by nuclei and moving walls. That slope's relative changes, against those of coercive fields: the changes are 39% off; 12 of 14 go the right way. This met our marks."], "members": [{"member": "Sc", "r²SCAN+rVV10": 60.0, "r²SCAN": 58.7, "PBEsol": 56.1, "LDA": 57.2, "HSE06": 58.2}, {"member": "B", "r²SCAN+rVV10": 71.3, "r²SCAN": 69.5, "PBEsol": 66.3, "LDA": 68.9, "HSE06": 68.0}, {"member": "Y", "r²SCAN+rVV10": 54.1, "r²SCAN": 51.6, "PBEsol": 52.6, "LDA": 54.5, "HSE06": 51.5}, {"member": "Gd", "r²SCAN+rVV10": 53.7, "r²SCAN": 50.8, "PBEsol": 52.5, "LDA": 54.7, "HSE06": 50.1}, {"member": "La", "r²SCAN+rVV10": 36.4, "r²SCAN": 32.7, "PBEsol": 37.5, "LDA": 40.0, "HSE06": 33.1}, {"member": "Lu", "r²SCAN+rVV10": 61.9, "r²SCAN": 59.9, "PBEsol": 58.9, "LDA": 60.9, "HSE06": 59.4}, {"member": "In", "r²SCAN+rVV10": 79.9, "r²SCAN": 77.2, "PBEsol": 77.0, "LDA": 80.4, "HSE06": 77.6}], "agreement": {"margin": 2.0, "all methods": {"on_each_member's_sign": {"agree": 7, "disagree": 0}, "on_each_pair's_order": {"agree": 19, "disagree": 0, "too_close_to_tell": 2}}, "r²SCAN against r²SCAN+rVV10": {"on_each_member's_sign": {"agree": 7, "disagree": 0}, "on_each_pair's_order": {"agree": 19, "disagree": 0, "too_close_to_tell": 2}, "mean_difference": -2.41, "mean_absolute_difference_as_percent_of_the_mean_size": 4.0, "mean_absolute_difference_in_changes_between_members_as_percent_of_their_mean_size": 5.8}, "PBEsol against r²SCAN+rVV10": {"on_each_member's_sign": {"agree": 7, "disagree": 0}, "on_each_pair's_order": {"agree": 19, "disagree": 0, "too_close_to_tell": 2}, "mean_difference": -2.34, "mean_absolute_difference_as_percent_of_the_mean_size": 4.5, "mean_absolute_difference_in_changes_between_members_as_percent_of_their_mean_size": 14.5}, "LDA against r²SCAN+rVV10": {"on_each_member's_sign": {"agree": 7, "disagree": 0}, "on_each_pair's_order": {"agree": 19, "disagree": 0, "too_close_to_tell": 2}, "mean_difference": -0.1, "mean_absolute_difference_as_percent_of_the_mean_size": 2.8, "mean_absolute_difference_in_changes_between_members_as_percent_of_their_mean_size": 15.9}, "HSE06 against r²SCAN+rVV10": {"on_each_member's_sign": {"agree": 7, "disagree": 0}, "on_each_pair's_order": {"agree": 19, "disagree": 0, "too_close_to_tell": 2}, "mean_difference": -2.77, "mean_absolute_difference_as_percent_of_the_mean_size": 4.6, "mean_absolute_difference_in_changes_between_members_as_percent_of_their_mean_size": 4.7}}}, {"quantity": "the polarisation that reverses by the layered hexagonal structure, in μC/cm²", "methods_and_checks": ["DFT, from structures that the learned potential PET-MAD proposed. Each semilocal functional has its own relaxations, and any other method is a single point on those of r²SCAN+rVV10. A film is a bulk cell, strained from its own composition's stress-free wurtzite phase. The nearest checks against measurements follow, for r²SCAN+rVV10. The polarisation, against the remanent one of AlScN, AlBN, AlYN, AlGdN, GaScN and ZnMgO films: 7% off on 15 values (mark 10%); the changes are 37% off; 6 of 6 go the right way. This met our marks."], "members": [{"member": "Sc", "r²SCAN+rVV10": 105.7, "r²SCAN": 106.5, "PBEsol": 103.1, "LDA": 103.7}, {"member": "B", "r²SCAN+rVV10": 132.1, "r²SCAN": 132.3, "PBEsol": 129.6, "LDA": 130.4}, {"member": "Y", "r²SCAN+rVV10": 104.6, "r²SCAN": 104.9, "PBEsol": 102.4, "LDA": 103.5}, {"member": "Gd", "r²SCAN+rVV10": 106.6, "r²SCAN": 106.8, "PBEsol": 104.4, "LDA": 105.8}, {"member": "La", "r²SCAN+rVV10": 109.7, "r²SCAN": 109.7, "PBEsol": 107.6, "LDA": 109.2}, {"member": "Lu", "r²SCAN+rVV10": 105.5, "r²SCAN": 105.8, "PBEsol": 103.4, "LDA": 104.5}, {"member": "In", "r²SCAN+rVV10": 116.9, "r²SCAN": 116.9, "PBEsol": 116.1, "LDA": 117.9}], "agreement": {"margin": 0.3, "all methods": {"on_each_member's_sign": {"agree": 7, "disagree": 0}, "on_each_pair's_order": {"agree": 18, "disagree": 1, "too_close_to_tell": 2}}, "r²SCAN against r²SCAN+rVV10": {"on_each_member's_sign": {"agree": 7, "disagree": 0}, "on_each_pair's_order": {"agree": 19, "disagree": 0, "too_close_to_tell": 2}, "mean_difference": 0.257, "mean_absolute_difference_as_percent_of_the_mean_size": 0.2, "mean_absolute_difference_in_changes_between_members_as_percent_of_their_mean_size": 2.8}, "PBEsol against r²SCAN+rVV10": {"on_each_member's_sign": {"agree": 7, "disagree": 0}, "on_each_pair's_order": {"agree": 20, "disagree": 0, "too_close_to_tell": 1}, "mean_difference": -2.07, "mean_absolute_difference_as_percent_of_the_mean_size": 1.9, "mean_absolute_difference_in_changes_between_members_as_percent_of_their_mean_size": 5.8}, "LDA against r²SCAN+rVV10": {"on_each_member's_sign": {"agree": 7, "disagree": 0}, "on_each_pair's_order": {"agree": 19, "disagree": 0, "too_close_to_tell": 2}, "mean_difference": -0.871, "mean_absolute_difference_as_percent_of_the_mean_size": 1.0, "mean_absolute_difference_in_changes_between_members_as_percent_of_their_mean_size": 10.7}}}]}